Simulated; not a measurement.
{"material": "amorphous SiO₂/largely crystalline HfO₂ with an oxide layer of 50% Lu and 50% Tl", "family": "dipole layers between amorphous silica and largely crystalline hafnia", "design": {"dopant": "Tl", "codopant": "Lu", "share": 50}, "added_cations_1e14_per_cm2": {"Lu": 3.63, "Tl": 3.63}, "method": "Learned potentials made this structure. NEP89 quenched the two films, and PET-MAD relaxed them, and then, with every mass set to 25 u, melted the middle of the stack at 5000 K, held it at 3200 K for 4.5 ps, cooled it to 1400 K in 9 ps and then to 100 K, and relaxed it. r²SCAN at 500 eV (PAW, Γ point, dipole correction) then relaxed it for up to 12 steps, towards 0.12 eV/Å. Atoms tagged 0 stayed where the potentials put them, and those tagged 2 moved as one body. The undoped stacks' and crystalline oxides' values were calculated beforehand in the DFT code, with the same PAW files. A threshold shift is the vacuum step of a blank, which is the same stack with a layer of HfO₂, less this stack's.", "check_against_measurements": "This method missed its check: for six elements, differences between mean shifts were 0.32 V off, where 0.25 was allowed and predicting no change gives 0.44. That supports a large change's direction, and not its size. The other quantities are unchecked. No measured shift was compared for Lu. No measured shift was compared for Tl.", "limits": "There is no silicon channel, gate metal or fixed charge, and the layer was put at the interface by hand. The potentials have no explicit long-range electrostatics. PET-MAD's energies favour large dipoles more than r²SCAN's do, so it probably exaggerates differences between layers. The slab's free faces can set its gap. The melt's height is fixed by an assumed volume for each oxide, which the added thickness mostly repeats.", "note": "This is one small glass. Its step scatters from glass to glass by 0.6 to 1.2 V, depending on the layer, so only the mean of many is a prediction. A state's shares are as the DFT code divides it among the atoms, and another division would give other shares.", "zero_of_the_shifts": "The blank only adds HfO₂ to HfO₂, which should shift nothing, yet its vacuum step lies 0.26 ± 0.05 V from that of the stack with no layer, for an unknown cause. So the zero of these shifts is unsure by about that much, and those from the blank were mostly more negative than the measured ones.", "threshold_shift_of_all_cells_V": {"mean": -0.734, "standard_error": 0.084, "cells": 125, "mean_from_the_stack_with_no_layer": -0.454}, "r2SCAN": {"vacuum_step_hafnia_less_silica_eV": -1.599, "slab_gap_eV": 3.671, "highest_filled_state_shares": {"O": 0.85, "Si": 0.02, "Hf": 0.0, "Lu": 0.06, "Tl": 0.07}, "lowest_empty_state_shares": {"O": 0.36, "Si": 0.01, "Hf": 0.35, "Lu": 0.01, "Tl": 0.28}, "threshold_shift_V": 0.171, "largest_force_left_eV_per_angstrom": 0.101, "dopants": {"Lu": {"effective_coordination_number": 5.45, "oxygen_bond_angstrom": 2.211, "share_of_its_oxygens_on_Si": 0.59, "share_of_its_oxygens_on_Hf": 0.41}, "Tl": {"effective_coordination_number": 3.39, "oxygen_bond_angstrom": 2.686, "share_of_its_oxygens_on_Si": 0.6, "share_of_its_oxygens_on_Hf": 0.53}}, "Si_O_Si_bridges": 42, "oxygens_on_one_Si": 12, "O_O_bonds": 0}, "structure_from_the_learned_potentials": {"cell_angstrom": [10.5, 10.5, 29.0], "elements": "O Si Si Si O O O Si O O O Si Si O Si O Si Si Si O Si O O Si O O O Si Si O O O O O Si O O Si O O Si O O O O Si O O Si O O O O Si O Si O O O Si Si O O Si O O O O O O O O O O O O O O O Hf O O O Hf O O O Hf O O Hf O Hf O O O O Hf O O O Hf O O Hf O O Hf Hf Hf O O O Hf O Hf O O O O O Hf Hf Hf Hf O O O Hf Hf O O Hf O O O Hf Hf Hf O Hf O O O O Lu O O Lu Tl O O O Tl Lu O Lu Tl Tl O", "tags": "0011110000011011100100011010011000111010011111001101010011111000110111101221211111121212122121112112222112212112212122121212211112221222112122211111111111111111", "positions_angstrom": [[3.377, 3.662, 5.834], [4.443, 4.417, 6.818], [7.123, 6.5, 9.005], [6.21, 9.786, 11.843], [7.051, 8.428, 11.693], [1.502, 7.296, 12.315], [4.053, 10.207, 8.283], [3.452, 9.07, 7.28], [10.32, 10.194, 5.648], [0.429, 7.787, 6.931], [9.6, 4.135, 7.146], [1.86, 0.884, 13.665], [4.911, 0.378, 9.447], [0.727, 4.237, 5.19], [5.3, 5.583, 11.287], [4.281, 1.802, 9.826], [0.844, 8.301, 11.206], [1.226, 7.245, 8.279], [0.24, 4.218, 8.264], [3.824, 8.391, 16.382], [5.361, 7.169, 6.762], [0.87, 9.965, 8.103], [9.397, 2.346, 5.157], [8.459, 7.706, 11.35], [0.826, 1.291, 9.861], [4.699, 8.564, 6.376], [8.26, 2.372, 10.116], [9.644, 3.925, 5.559], [10.428, 0.563, 8.778], [1.88, 9.508, 11.216], [9.042, 0.008, 9.442], [4.219, 6.012, 6.695], [7.773, 5.666, 7.79], [6.551, 6.678, 5.77], [1.372, 2.209, 11.053], [4.945, 5.883, 16.119], [10.01, 4.112, 9.697], [0.819, 9.331, 6.602], [5.491, 9.795, 13.26], [2.749, 7.837, 8.118], [1.814, 3.294, 6.037], [8.308, 7.29, 9.783], [2.249, 1.57, 12.237], [0.261, 0.865, 13.96], [4.159, 7.399, 14.164], [3.695, 6.921, 15.648], [6.019, 4.172, 6.425], [0.948, 5.666, 8.376], [7.772, 0.857, 9.99], [6.48, 0.615, 9.038], [9.992, 1.498, 7.524], [9.757, 8.634, 11.614], [1.41, 1.772, 5.627], [3.815, 3.352, 9.811], [2.364, 9.515, 6.152], [7.235, 5.285, 6.28], [7.296, 7.649, 15.533], [2.254, 3.359, 10.307], [0.654, 7.71, 9.706], [9.258, 3.36, 10.914], [7.732, 5.224, 12.967], [4.112, 3.984, 8.343], [5.928, 7.349, 8.29], [10.37, 1.303, 5.943], [6.439, 5.574, 10.115], [0.021, 2.781, 11.763], [1.483, 3.366, 7.635], [7.279, 0.465, 11.504], [4.956, 9.884, 10.769], [8.36, 4.053, 12.04], [4.54, 4.164, 10.992], [8.346, 4.826, 5.164], [7.185, 9.563, 18.653], [3.37, 5.322, 22.026], [10.369, 0.071, 22.023], [8.589, 1.469, 20.143], [6.869, 7.849, 21.835], [1.505, 3.932, 19.389], [0.624, 3.84, 16.522], [3.338, 7.656, 19.756], [4.866, 8.993, 19.467], [1.636, 1.478, 20.208], [2.386, 1.777, 14.954], [10.37, 3.848, 23.411], [9.977, 9.528, 18.814], [8.618, 2.554, 23.783], [5.137, 3.883, 19.875], [1.619, 1.184, 22.305], [3.313, 0.919, 18.234], [5.119, 7.806, 23.791], [3.37, 3.846, 23.408], [0.313, 6.546, 17.94], [5.121, 1.183, 22.305], [6.622, 4.234, 17.551], [1.602, 6.6, 20.299], [1.229, 10.468, 16.724], [3.368, 2.595, 21.822], [8.611, 0.472, 18.229], [5.066, 1.392, 20.133], [1.623, 4.994, 23.842], [3.369, 0.068, 22.019], [8.619, 6.44, 22.322], [1.619, 2.554, 23.776], [6.847, 1.617, 18.203], [1.697, 5.042, 17.553], [8.62, 10.25, 23.839], [10.37, 5.324, 22.03], [6.778, 7.833, 19.641], [10.368, 9.103, 23.418], [1.301, 0.153, 18.678], [3.33, 6.388, 18.248], [5.12, 2.553, 23.777], [10.362, 2.599, 21.824], [5.012, 5.233, 18.376], [5.12, 4.993, 23.841], [0.002, 7.644, 19.564], [10.36, 7.85, 21.836], [8.617, 7.807, 23.797], [3.53, 3.823, 17.878], [6.868, 2.597, 21.823], [8.654, 4.045, 19.638], [8.619, 1.187, 22.308], [6.981, 2.985, 19.68], [5.122, 6.435, 22.319], [6.871, 3.846, 23.41], [8.621, 7.069, 20.107], [1.851, 8.934, 19.42], [2.662, 9.979, 13.936], [5.346, 0.173, 18.497], [3.37, 9.102, 23.414], [6.872, 5.322, 22.027], [1.621, 10.249, 23.836], [10.296, 2.994, 19.811], [5.118, 10.249, 23.837], [1.617, 7.807, 23.789], [8.621, 4.995, 23.843], [6.957, 5.845, 16.155], [3.364, 2.675, 19.569], [6.87, 9.101, 23.417], [7.87, 4.962, 14.563], [1.62, 6.436, 22.319], [6.87, 0.069, 22.023], [3.367, 7.847, 21.834], [5.151, 6.54, 20.184], [6.584, 6.718, 18.047], [5.681, 8.846, 15.132], [8.57, 6.525, 12.454], [5.329, 0.058, 16.451], [0.292, 1.844, 15.953], [6.647, 2.3, 15.619], [6.145, 5.371, 12.679], [8.808, 0.896, 16.307], [10.382, 1.687, 18.262], [2.201, 5.095, 12.998], [3.399, 8.501, 12.346], [2.297, 6.128, 15.779], [3.189, 0.048, 15.991], [8.775, 10.119, 14.011], [0.204, 7.682, 15.588], [4.324, 6.821, 11.356]]}, "structure_after_r2SCAN": {"cell_angstrom": [10.5, 10.5, 29.0], "elements": "O Si Si Si O O O Si O O O Si Si O Si O Si Si Si O Si O O Si O O O Si Si O O O O O Si O O Si O O Si O O O O Si O O Si O O O O Si O Si O O O Si Si O O Si O O O O O O O O O O O O O O O Hf O O O Hf O O O Hf O O Hf O Hf O O O O Hf O O O Hf O O Hf O O Hf Hf Hf O O O Hf O Hf O O O O O Hf Hf Hf Hf O O O Hf Hf O O Hf O O O Hf Hf Hf O Hf O O O O Lu O O Lu Tl O O O Tl Lu O Lu Tl Tl O", "tags": "0011110000011011100100011010011000111010011111001101010011111000110111101221211111121212122121112112222112212112212122121212211112221222112122211111111111111111", "positions_angstrom": [[3.377, 3.662, 5.834], [4.443, 4.417, 6.818], [7.127, 6.505, 8.997], [6.233, 9.791, 11.83], [7.061, 8.426, 11.684], [1.521, 7.294, 12.311], [4.053, 10.207, 8.283], [3.452, 9.07, 7.28], [10.32, 10.194, 5.648], [0.429, 7.787, 6.931], [9.6, 4.135, 7.146], [1.906, 0.883, 13.628], [4.923, 0.375, 9.437], [0.727, 4.237, 5.19], [5.32, 5.568, 11.275], [4.295, 1.798, 9.819], [0.855, 8.298, 11.204], [1.226, 7.245, 8.279], [0.24, 4.218, 8.264], [3.874, 8.404, 16.338], [5.361, 7.169, 6.762], [0.87, 9.965, 8.103], [9.397, 2.346, 5.157], [8.468, 7.707, 11.33], [0.83, 1.296, 9.851], [4.699, 8.564, 6.376], [8.28, 2.364, 10.09], [9.644, 3.925, 5.559], [10.428, 0.563, 8.778], [1.883, 9.511, 11.217], [9.049, -0.007, 9.437], [4.219, 6.012, 6.695], [7.773, 5.666, 7.79], [6.551, 6.678, 5.77], [1.387, 2.21, 11.036], [5.028, 5.906, 16.099], [10.011, 4.121, 9.695], [0.819, 9.331, 6.602], [5.522, 9.818, 13.25], [2.749, 7.837, 8.118], [1.814, 3.294, 6.037], [8.31, 7.312, 9.76], [2.289, 1.572, 12.203], [0.31, 0.864, 13.917], [4.224, 7.39, 14.134], [3.767, 6.922, 15.623], [6.019, 4.172, 6.425], [0.948, 5.666, 8.376], [7.784, 0.853, 9.972], [6.489, 0.611, 9.024], [9.992, 1.498, 7.524], [9.769, 8.628, 11.609], [1.41, 1.772, 5.627], [3.828, 3.346, 9.805], [2.364, 9.515, 6.152], [7.235, 5.285, 6.28], [7.37, 7.628, 15.518], [2.266, 3.36, 10.291], [0.661, 7.711, 9.709], [9.271, 3.349, 10.902], [7.749, 5.21, 12.941], [4.112, 3.984, 8.343], [5.928, 7.349, 8.29], [10.37, 1.303, 5.943], [6.462, 5.572, 10.113], [0.038, 2.78, 11.75], [1.483, 3.366, 7.635], [7.299, 0.466, 11.489], [4.978, 9.881, 10.759], [8.365, 4.029, 12.026], [4.563, 4.148, 10.988], [8.346, 4.826, 5.164], [7.271, 9.572, 18.64], [3.453, 5.357, 21.988], [10.452, 0.106, 21.985], [8.677, 1.491, 20.108], [6.952, 7.884, 21.798], [1.588, 3.952, 19.369], [0.692, 3.839, 16.532], [3.418, 7.678, 19.716], [4.951, 9.007, 19.428], [1.715, 1.495, 20.172], [2.434, 1.786, 14.909], [10.453, 3.883, 23.374], [10.069, 9.546, 18.793], [8.701, 2.589, 23.746], [5.21, 3.898, 19.851], [1.703, 1.22, 22.268], [3.404, 0.947, 18.193], [5.202, 7.842, 23.754], [3.453, 3.881, 23.371], [0.391, 6.574, 17.904], [5.204, 1.218, 22.268], [6.702, 4.237, 17.552], [1.686, 6.624, 20.261], [1.317, 10.47, 16.689], [3.451, 2.63, 21.785], [8.697, 0.475, 18.206], [5.161, 1.404, 20.098], [1.706, 5.029, 23.805], [3.453, 0.103, 21.982], [8.703, 6.475, 22.285], [1.702, 2.589, 23.739], [6.934, 1.623, 18.164], [1.769, 5.059, 17.535], [8.703, 10.286, 23.802], [10.454, 5.359, 21.993], [6.86, 7.842, 19.603], [10.452, 9.138, 23.381], [1.387, 0.165, 18.643], [3.413, 6.415, 18.208], [5.203, 2.588, 23.74], [10.445, 2.634, 21.787], [5.087, 5.249, 18.357], [5.203, 5.028, 23.804], [0.086, 7.668, 19.526], [10.444, 7.886, 21.799], [8.7, 7.843, 23.76], [3.606, 3.845, 17.852], [6.951, 2.632, 21.786], [8.74, 4.054, 19.613], [8.702, 1.222, 22.271], [7.059, 3.005, 19.632], [5.205, 6.47, 22.282], [6.954, 3.881, 23.373], [8.705, 7.094, 20.079], [1.935, 8.952, 19.387], [2.702, 9.98, 13.912], [5.442, 0.182, 18.468], [3.453, 9.137, 23.377], [6.955, 5.357, 21.99], [1.704, 10.284, 23.799], [10.381, 3.003, 19.769], [5.202, 10.284, 23.8], [1.7, 7.842, 23.752], [8.705, 5.03, 23.806], [7.04, 5.83, 16.142], [3.444, 2.689, 19.527], [6.953, 9.136, 23.38], [7.913, 4.948, 14.531], [1.703, 6.472, 22.282], [6.954, 0.104, 21.985], [3.45, 7.882, 21.797], [5.228, 6.559, 20.15], [6.672, 6.725, 18.024], [5.761, 8.826, 15.097], [8.576, 6.508, 12.412], [5.424, 0.047, 16.42], [0.351, 1.843, 15.924], [6.73, 2.269, 15.583], [6.16, 5.357, 12.668], [8.889, 0.859, 16.278], [10.466, 1.688, 18.219], [2.262, 5.082, 12.961], [3.427, 8.497, 12.333], [2.375, 6.119, 15.757], [3.278, 0.075, 15.955], [8.871, 10.074, 13.947], [0.33, 7.726, 15.55], [4.335, 6.8, 11.34]]}, "run_times": ["melt and quench of 2 cells with the learned potential PET-MAD, 64 runs (160 atoms): 1,968 to 5,215 s each on 4 vCPUs (AMD EPYC, Intel Xeon).", "r²SCAN relaxation, 125 runs (160 atoms): 128 to 1,288 s each on 16 vCPUs (AMD EPYC, Intel Xeon).", "HSE06 single point, 4 runs (160 atoms): 514 to 918 s each on 16 vCPUs (AMD EPYC, Intel Xeon)."]}